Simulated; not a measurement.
{"formula": "La3NiAlS7", "space_group": "P6_3", "property": "surface energy and band edges", "of": {"face": "(1 1 -2 0)", "termination": "La, with La at 0.61 Å beneath it as cut"}, "method": {"name": "r²SCAN on a slab, with HSE06 for the band edges that are marked so", "program": "dft", "known_error": "Magnets with a gap are untested, and on ten faces of other crystals ionisation energies were on average 0.8 eV too low in r²SCAN and 0.4 eV off in HSE06, and up to 1.7 and 1.1 too low."}, "notes": ["Those differ slightly, which adds to the error of any difference between the runs, and can by itself fail a check.", "The slab was started in the crystal's magnetic order, and no other was tried at the face.", "The band edges are the crystal's own, and leave out the face's states in the gap.", "The moments are sizes, for each element's outermost atoms, however deep those lie. Each is within a sphere whose radius is about 0.4 of its atom's shortest bond, so a change in that bond at the face changes the value by that alone.", "The cut isn't flat, but goes round some atoms.", "The slab's atoms weren't shaken in DFT, so any distortion that orders the orbitals at the face may have been missed. In our tests with a U on six faces whose ions have a choice of orbitals, shaking lowered two surface energies, by 12 and 23%.", "The slab is bare and stoichiometric. A learned potential (PET-OMat) chose its cut and starting positions, from which r²SCAN relaxed it, with its middle held. A reconstruction may have been missed.", "The remaining notes are on the crystal's structure and ground state.", "r²SCAN can choose the wrong magnetic order, or give one to a crystal that really has none."], "caution": "The crystal's structure or ground state is in some doubt; see the notes after the results.", "structure": {"cell": {"a": 10.134, "c": 6.13}, "sites": [["La", "6c", 0.1439, 0.3736, 0], ["Ni", "2a", 0, 0, 0.3053], ["Al", "2b", "1/3", "2/3", 0.4229], ["S", "2b", "1/3", "2/3", 0.7846], ["S", "6c", 0.0875, 0.2227, 0.5644], ["S", "6c", 0.0999, 0.579, 0.2793]], "relaxed_in": "r²SCAN", "starting_structure": "a calculated one from the Materials Project", "slab": {"atoms": 96, "thickness_A": 20.3, "surface_cell": {"a": 6.13, "b": 17.55, "gamma": 90.0}}}, "values": {"surface_energy_J_per_m2": 0.8, "ionisation_energy_eV": 4.2, "electron_affinity_eV": 2.53, "ionisation_energy_hse06_eV": 4.69, "electron_affinity_hse06_eV": 1.73, "gap_at_face_eV": 1.45, "filled_surface_states_above_valence_top_eV": 0.23, "tensile_surface_stress_averaged_over_directions_N_per_m": 0.4, "outer_atoms_move_out_from_slab_middle_A": {"La": -0.36}, "moment_within_spheres_of_topmost_atoms_μB": {"Ni": 1.4}, "their_moment_within_spheres_in_the_crystal_μB": {"Ni": 1.39}}, "ground_state": {"method": "r²SCAN", "program": "dft", "energy_above_hull_meV_per_atom": 0, "magnetic_order": "antiferromagnetic"}, "notes_on_the_results": {"notes": ["The cut breaks 13.0 La–S (2.89 to 3.06 Å) bonds per nm², besides 1.9 La–S (3.71 Å) contacts, for the two new faces together.", "Another cut of this face gives 0.88 J/m².", "The remaining notes are on the crystal's structure and ground state.", "Without a U, the gap in r²SCAN of a compound with moments on an open d shell can be several times too narrow."]}, "run_times": {"this_property": ["The learned potential PET-OMat, first guess at the structure, which DFT may not use (24 atoms): 16 s on 4 vCPUs (AMD EPYC).", "The learned potential PET-OMat, screening and relaxations of candidate slabs, 6 runs: from 70 s (at most 96 atoms, 1 face) to 6.9 min (at most 96 atoms, 12 faces) on 16 vCPUs, summing to 17 min.", "r²SCAN single point, 26 runs (spin-polarised): from 26 s (24 atoms, 28 k-points) to 7.0 min (24 atoms, 456 k-points) on 16 vCPUs (AMD EPYC), summing to 71 min.", "r²SCAN single point (120 atoms, 24 k-points, spin-polarised, cell with vacuum): 16 min on 32 vCPUs (AMD EPYC).", "r²SCAN single point, 3 runs (24 atoms, spin-polarised): from 33 s (16 k-points) to 71 s (20 k-points) on 4 vCPUs (AMD EPYC), summing to 2.8 min.", "r²SCAN relaxation in a fixed cell, 8 runs (spin-polarised, cell with vacuum): from 90 s (48 atoms, 6 k-points, 6 steps) to 8.3 min (96 atoms, 8 k-points, 7 steps) on 16 vCPUs (AMD EPYC), summing to 28 min.", "r²SCAN single point with band energies, 4 runs (bands at 17 k-points, spin-polarised, cell with vacuum): from 4.8 min (72 atoms, 15 k-points) to 9.3 min (96 atoms, 10 k-points) on 16 vCPUs (AMD EPYC), summing to 28 min.", "r²SCAN single point with band energies (24 atoms, 16 k-points, bands at 1 k-point, spin-polarised): 33 s on 4 vCPUs (AMD EPYC).", "HSE06 single point with band energies (24 atoms, 16 k-points, bands at 2 k-points, spin-polarised): 2.2 min on 16 vCPUs (AMD EPYC).", "HSE06 single point, unfinished (48 atoms, 6 k-points, spin-polarised, cell with vacuum): 5.0 h on 16 vCPUs (AMD EPYC).", "HSE06 single point (48 atoms, 4 k-points, spin-polarised, cell with vacuum): 79 min on 16 vCPUs (AMD EPYC).", "HSE06 single point, 2 runs (72 atoms, spin-polarised, cell with vacuum): 48 min (2 k-points) and 53 min (3 k-points) on 32 vCPUs (AMD EPYC).", "r²SCAN single point, 2 runs (72 atoms, spin-polarised, cell with vacuum): 3.9 min (4 k-points) and 26 min (36 k-points) on 16 vCPUs (AMD EPYC).", "r²SCAN single point, 2 runs (96 atoms, 30 k-points, spin-polarised, cell with vacuum): 1.9 to 2.0 h each on 32 vCPUs (AMD EPYC).", "r²SCAN single point, with its SCF unconverged (96 atoms, 30 k-points, spin-polarised, cell with vacuum): 2.0 h on 32 vCPUs (AMD EPYC).", "r²SCAN single point, out of memory (96 atoms, 30 k-points, spin-polarised, cell with vacuum): 3 s on 32 vCPUs (AMD EPYC).", "Together these used 401 vCPU-hours.", "These runs were for 10 cuts of its faces together."]}}